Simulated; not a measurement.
{"formula": "RbLaMgTe3", "space_group": "Cmcm", "property": "effective masses", "method": {"name": "r²SCAN+rVV10 without spin–orbit coupling or phonons, as the bare bands' conductivity masses, averaged over each edge's carriers at 300 K", "program": "The DFT code and BoltzTraP2 26.3.1", "known_error": "In our tests against HSE06 with spin–orbit coupling, r²SCAN's mean masses were 8% off for the electrons of 12 semiconductors and 13% off for the holes of nine, which were mostly too light."}, "notes": ["A carrier's mass is the harmonic mean over directions.", "The distance to the next band is the least at one k-point, among the states within 0.1 eV of the edge.", "Spin–orbit coupling on its heavy atoms can change the masses markedly.", "Coordinates of k are in the reciprocal axes of the conventional cell.", "The remaining notes are on the crystal's structure and ground state.", "The gap in r²SCAN+rVV10 is typically 20 to 30% too narrow, by our tests.", "With spin–orbit coupling a gap in r²SCAN+rVV10 is usually too narrow, so it needn't be nearer the real one than the gap without."], "values": {"electron_mass_mₑ": 0.66, "electron_masses_by_direction_mₑ": {"along a": 0.38, "along b": 0.91, "along c": 1.2}, "electron_density_of_states_mass_mₑ": 0.72, "effective_density_of_conduction_states_at_300_K_per_cm3": 1.5e+19, "conduction_bottom_at": "zone-boundary point k = (0, 1, 0)", "distance_to_the_next_conduction_band_eV": 0.19, "hole_mass_mₑ": 1.0, "hole_masses_by_direction_mₑ": {"along a": 0.44, "along b": 1.9, "along c": 21}, "hole_density_of_states_mass_mₑ": 2.5, "effective_density_of_valence_states_at_300_K_per_cm3": 1e+20, "valence_top_at": "Γ", "distance_to_the_next_valence_band_eV": 0.0}, "structure": {"cell": {"a": 4.658, "b": 15.829, "c": 12.31}, "sites": [["Rb", "4c", 0, 0.2532, 0.25], ["La", "4a", 0, 0, 0], ["Mg", "4c", 0, 0.537, 0.25], ["Te", "4c", 0, 0.9329, 0.25], ["Te", "8f", 0, 0.3672, 0.5625]], "relaxed_in": "r²SCAN+rVV10", "starting_structure": "a calculated one from the Alexandria database"}, "ground_state": {"method": "r²SCAN+rVV10", "program": "dft", "energy_above_hull_meV_per_atom": 16, "magnetic_order": "none"}, "run_times": {"this_property": ["r²SCAN+rVV10 single point with band energies, 6 runs (12 atoms, 24 k-points): from 13 s (bands at 30 k-points) to 34 s (bands at 174 k-points) on 16 vCPUs (Intel Xeon), summing to 2.5 min.", "BoltzTraP2, band interpolation and Boltzmann transport (12 atoms, 8 bands, 604 irreducible k-points): 14 s on 4 vCPUs (AMD EPYC).", "Together these used 40 vCPU-minutes."]}}